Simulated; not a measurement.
{"formula": "CsYIn2Br6", "space_group": "R3", "property": "electric field gradients and quadrupole couplings", "method": {"name": "r²SCAN+rVV10", "program": "dft", "known_error": "In our tests on 74 crystals, 83 quadrupole couplings of various elements lay typically 10% from the measured ones, and within 25% four times in five, though small ones can be far off."}, "notes": ["The gradients are for atoms at rest. Vzz is the tensor's principal value of largest size. A coupling is the size of eQVzz/h, for the isotope's tabulated quadrupole moment Q (Stone, IAEA, INDC(NDS)-0833, 2021). A site's number counts its element's sites in the structure's order.", "Spin–orbit coupling is left out, which can move the gradients at and beside In. In our tests it moved some heavy elements' by next to nothing, and Bi's in Bi₂Se₃ by over half.", "The remaining notes are on the crystal's structure and ground state.", "The gap of a halide in r²SCAN+rVV10 is typically 25 to 35% too narrow, by our tests."], "caution": "The crystal's structure or ground state is in some doubt; see the notes after the results.", "values": {"sites": {"Cs": {"Vzz_1e21_V_per_m2": 7.2, "asymmetry": 0.0, "isotope": "133Cs", "quadrupole_coupling_size_MHz": 0.597, "highest_NQR_line_MHz": 0.128}, "Y": {"Vzz_1e21_V_per_m2": -0.52, "asymmetry": 0.0}, "In1": {"Vzz_1e21_V_per_m2": -2.64, "asymmetry": 0.0, "isotope": "115In", "quadrupole_coupling_size_MHz": 49.3, "highest_NQR_line_MHz": 8.21}, "In2": {"Vzz_1e21_V_per_m2": 1.7, "asymmetry": 0.0, "isotope": "115In", "quadrupole_coupling_size_MHz": 31.7, "highest_NQR_line_MHz": 5.28}, "Br1": {"Vzz_1e21_V_per_m2": 7.54, "asymmetry": 0.57, "Vzz_axis": "towards a neighbouring Y", "isotope": "79Br", "quadrupole_coupling_size_MHz": 56.3, "highest_NQR_line_MHz": 29.6}, "Br2": {"Vzz_1e21_V_per_m2": -8.49, "asymmetry": 0.51, "Vzz_axis": "at right angles to c", "isotope": "79Br", "quadrupole_coupling_size_MHz": 63.4, "highest_NQR_line_MHz": 33.0}}}, "structure": {"cell": {"a": 8.333, "c": 18.937}, "sites": [["Cs", "3a", 0, 0, 0], ["Y", "3a", 0, 0, 0.4621], ["In", "3a", 0, 0, 0.2437], ["In", "3a", 0, 0, 0.7707], ["Br", "9b", 0.0475, 0.3047, 0.539], ["Br", "9b", 0.0419, 0.7654, 0.3648]], "relaxed_in": "r²SCAN+rVV10", "starting_structure": "a calculated one from the Alexandria database"}, "ground_state": {"method": "r²SCAN+rVV10", "program": "dft", "energy_above_hull_meV_per_atom": 72, "magnetic_order": "none"}, "notes_on_the_results": {"notes": ["By Löwdin's projections, Br1's p orbital along the axis of Vzz holds 1.76 electrons, and the two across it 1.83 each on average; Br2's p orbital along the axis of Vzz holds 1.84 electrons, and the two across it 1.77 each on average. These counts move charge from anions to cations, so they compare only between sites with like neighbours, and to about 0.03 electron. In our tests an imbalance of under 0.2 electron followed the gradient poorly.", "The remaining notes are on the crystal's structure and ground state.", "The crystal's relaxation moved far from the starting structure."]}, "run_times": {"this_property": ["r²SCAN+rVV10 single point with electric field gradients (10 atoms, 5×5×5 k-mesh): 25 s on 4 vCPUs (AMD EPYC).", "r²SCAN+rVV10 single point (10 atoms, 5×5×5 k-mesh): 32 s on 4 vCPUs (AMD EPYC).", "Together these used 3.8 vCPU-minutes."]}}